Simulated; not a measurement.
{"series": "Exchange of Cl in HfCp2Cl2 with a co-reactant, in the gas", "what_changes": "the co-reactant", "about": "These values are gathered from the members' own records, and the series may have further members that aren't given here. A pair of members is compared in the methods that have both. The methods disagree on it if two put it in opposite orders, each by more than any stated margin, and it's otherwise too close to tell if one is within that margin. Signs are counted likewise. A percentage is null where the mean size is within the margin. Agreement between methods doesn't show that they're right.", "quantities": [{"quantity": "the reaction's enthalpy at 298 K, in kJ/mol", "methods_and_checks": ["Single points, in Gaussian bases, on PBE0-D3(BJ) structures, with shared vibrational and spin–orbit terms. CCSD(T) is in a triple-zeta basis, with MP2's correction to quadruple zeta. A member may never have been made. The check that follows covers only the members that are marked as within it. On 30 measured exchange enthalpies (nearly all the mean, per ligand, of replacing all of a centre's halides, methyls or hydrides with HF or water), ωB97M-V is off by a mean of 5 kJ/mol (11%), and passes the marks that were set beforehand."], "members": [{"member": "HF, which leaves F on the centre and gives H–Cl", "note": "It's within the check.", "ωB97M-V": -12.4, "PBE0-D3(BJ)": -5.3, "r²SCAN-D4": -18.9, "ωB97M(2)": -7.9, "CCSD(T)": -11.6}, {"member": "NH3, which leaves NH2 on the centre and gives H–Cl", "ωB97M-V": 92.4, "PBE0-D3(BJ)": 95.1, "r²SCAN-D4": 90.9, "ωB97M(2)": 92.3, "CCSD(T)": 90.5}, {"member": "H2O, which leaves OH on the centre and gives H–Cl", "ωB97M-V": 45.2, "PBE0-D3(BJ)": 50.9, "r²SCAN-D4": 40.9, "ωB97M(2)": 46.8, "CCSD(T)": 43.5}], "agreement": {"margin": 4.0, "all methods": {"on_each_member's_sign": {"agree": 3, "disagree": 0}, "on_each_pair's_order": {"agree": 3, "disagree": 0}}, "PBE0-D3(BJ) against ωB97M-V": {"on_each_member's_sign": {"agree": 3, "disagree": 0}, "on_each_pair's_order": {"agree": 3, "disagree": 0}, "mean_difference": 5.17, "mean_absolute_difference_as_percent_of_the_mean_size": 10.3, "mean_absolute_difference_in_changes_between_members_as_percent_of_their_mean_size": 4.2}, "r²SCAN-D4 against ωB97M-V": {"on_each_member's_sign": {"agree": 3, "disagree": 0}, "on_each_pair's_order": {"agree": 3, "disagree": 0}, "mean_difference": -4.1, "mean_absolute_difference_as_percent_of_the_mean_size": 8.2, "mean_absolute_difference_in_changes_between_members_as_percent_of_their_mean_size": 4.8}, "ωB97M(2) against ωB97M-V": {"on_each_member's_sign": {"agree": 3, "disagree": 0}, "on_each_pair's_order": {"agree": 3, "disagree": 0}, "mean_difference": 2.0, "mean_absolute_difference_as_percent_of_the_mean_size": 4.1, "mean_absolute_difference_in_changes_between_members_as_percent_of_their_mean_size": 4.4}, "CCSD(T) against ωB97M-V": {"on_each_member's_sign": {"agree": 3, "disagree": 0}, "on_each_pair's_order": {"agree": 3, "disagree": 0}, "mean_difference": -0.933, "mean_absolute_difference_as_percent_of_the_mean_size": 2.9, "mean_absolute_difference_in_changes_between_members_as_percent_of_their_mean_size": 2.6}}}, {"quantity": "the saddle point's enthalpy over the separate reactants at 298 K, in kJ/mol", "methods_and_checks": ["Single points, in Gaussian bases, on PBE0-D3(BJ) structures, with shared vibrational and spin–orbit terms. CCSD(T) is in a triple-zeta basis, with MP2's correction to quadruple zeta. A member may never have been made. The check that follows covers only the members that are marked as within it. A check on 9 measured activation energies (of β-hydride elimination from alkyls of B, Al and Ga, and of the decay of SiH4, Si2H6 and GeH4) missed its marks, as only 5 gave a saddle in PBE0. With ωB97M-V added for such saddles, 9 of the same cases give one, and ωB97M-V is off by a mean of 10 kJ/mol (6.3%), and most on Si2H6, whose saddle lies under its products. Its changes between like molecules are 83% off, and too few are clear for a verdict. Any complex of the two reactants isn't calculated here. Where a Lewis acid meets a base such as NH3 or H2O, the barrier from their complex can be higher by 100 kJ/mol or more."], "members": [{"member": "HF, which leaves F on the centre and gives H–Cl", "ωB97M-V": 17.8, "PBE0-D3(BJ)": 19.0, "r²SCAN-D4": 9.0, "ωB97M(2)": 23.8, "CCSD(T)": 25.6}, {"member": "H2O, which leaves OH on the centre and gives H–Cl", "note": "In enthalpy the saddle lies below the separate products, so parting those takes more than this barrier.", "ωB97M-V": 24.0, "PBE0-D3(BJ)": 24.1, "r²SCAN-D4": 19.4, "ωB97M(2)": 30.1, "CCSD(T)": 30.9}], "agreement": {"margin": 4.0, "all methods": {"on_each_member's_sign": {"agree": 2, "disagree": 0}, "on_each_pair's_order": {"agree": 1, "disagree": 0}}, "PBE0-D3(BJ) against ωB97M-V": {"on_each_member's_sign": {"agree": 2, "disagree": 0}, "on_each_pair's_order": {"agree": 1, "disagree": 0}, "mean_difference": 0.65, "mean_absolute_difference_as_percent_of_the_mean_size": 3.1, "mean_absolute_difference_in_changes_between_members_as_percent_of_their_mean_size": 17.7}, "r²SCAN-D4 against ωB97M-V": {"on_each_member's_sign": {"agree": 2, "disagree": 0}, "on_each_pair's_order": {"agree": 1, "disagree": 0}, "mean_difference": -6.7, "mean_absolute_difference_as_percent_of_the_mean_size": 32.1, "mean_absolute_difference_in_changes_between_members_as_percent_of_their_mean_size": 67.7}, "ωB97M(2) against ωB97M-V": {"on_each_member's_sign": {"agree": 2, "disagree": 0}, "on_each_pair's_order": {"agree": 1, "disagree": 0}, "mean_difference": 6.05, "mean_absolute_difference_as_percent_of_the_mean_size": 28.9, "mean_absolute_difference_in_changes_between_members_as_percent_of_their_mean_size": 1.6}, "CCSD(T) against ωB97M-V": {"on_each_member's_sign": {"agree": 2, "disagree": 0}, "on_each_pair's_order": {"agree": 1, "disagree": 0}, "mean_difference": 7.35, "mean_absolute_difference_as_percent_of_the_mean_size": 35.2, "mean_absolute_difference_in_changes_between_members_as_percent_of_their_mean_size": 14.5}}}]}